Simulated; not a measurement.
{"formula": "RbLiBeH4", "space_group": "P2_1/m", "property": "spin–orbit splittings at the band edges", "method": {"name": "r²SCAN with spin–orbit coupling", "program": "dft", "known_error": "In our tests on 11 semiconductors with no atom heavier than tellurium, r²SCAN's split-off energies were typically 5% under the measured ones (in Carrier and Wei, arXiv:cond-mat/0403409), while its gaps are usually too narrow, and its spin splittings have had only one test against measurement (Sakano et al., arXiv:1205.3005)."}, "notes": ["The bands, and so the gap, were made self-consistent with spin–orbit coupling, with no atom moved.", "The crystal has an inversion, which with time reversal keeps every level twofold, so no band's spins are split.", "Coordinates of k are in the reciprocal axes of the conventional cell.", "The remaining notes are on the crystal's structure and ground state.", "The gap in r²SCAN is typically 20 to 30% too narrow, by our tests."], "values": {"r²SCAN_gap_without_the_coupling_eV": 5.46, "r²SCAN_gap_with_the_coupling_eV": 5.45, "valence_top_at": "near k = (0.17, 0.14, −0.03)", "conduction_bottom_at": "near k = (0.42, 0, 0.08)", "valence_spin_splitting_meV": 0, "valence_spin_splitting_coefficient_α_eV_Å": 0, "conduction_spin_splitting_meV": 0, "conduction_spin_splitting_coefficient_α_eV_Å": 0}, "structure": {"cell": {"a": 4.618, "b": 5.383, "c": 7.218, "beta": 104.93}, "sites": [["Rb", "2e", 0.236, 0.25, 0.1271], ["Li", "2e", 0.8384, 0.25, 0.5136], ["Be", "2e", 0.3589, 0.25, 0.6916], ["H", "2e", 0.4465, 0.25, 0.518], ["H", "2e", 0.6041, 0.25, 0.8594], ["H", "4f", 0.1656, 0.0331, 0.6894]], "relaxed_in": "r²SCAN", "starting_structure": "a calculated one from the Alexandria database"}, "ground_state": {"method": "r²SCAN", "program": "dft", "energy_above_hull_meV_per_atom": 14, "magnetic_order": "none"}, "notes_on_the_results": {"notes": ["Without the coupling, neither edge is a threefold level that lies clear of the other bands, so no split-off energy is given."]}, "run_times": {"this_property": ["r²SCAN+SOC single point with band energies (14 atoms, 60 k-points, with a search for the band edges over many further k-points): 8 s on 16 vCPUs (Intel Xeon)."]}}